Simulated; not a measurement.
{"formula": "CuC3H6S3I", "space_group": "P-1", "property": "Bader charges", "method": {"name": "r²SCAN+rVV10, with Bader's analysis of the density", "program": "our DFT code", "known_error": "In our tests on over 100 crystals, our DFT code's and VASP's mean charges of an element differed by 0.01 e in the median, and by about 0.3 e at most, in perchlorates, where our DFT code's match a calculation with all the electrons."}, "notes": ["Sites are numbered by element in the order of the structure's list, and are given only where an element's atoms differ by 0.05 e or more.", "A Bader charge is not an oxidation state: in a salt it's usually smaller, and in an alloy it also counts how the atoms share the space.", "Our own script averages the atoms' charges, and gives any maximum of the density on a bond between two like atoms of a non-metal or metalloid to those atoms.", "The values leave out spin–orbit coupling.", "The remaining notes are on the crystal's structure and ground state.", "r²SCAN binds monovalent Cu in halides too weakly against divalent Cu and the metal, by 0.3 to 0.5 eV for each Cu atom in our tests against measurement. So it makes the real CuCl, CuBr and CuI unstable, and halides with less Cu too stable.", "r²SCAN+rVV10 puts Cu's and Ag's filled d levels too high, so such a compound's gap is typically 0.6 to 1.1 eV too narrow, and can close."], "structure": {"cell": {"a": 4.09, "b": 9.828, "c": 10.768, "alpha": 79.69, "beta": 77.7, "gamma": 77.94}, "sites": [["Cu", "2i", 0.234, 0.0608, 0.0812], ["C", "2i", 0.1052, 0.3051, 0.2614], ["C", "2i", 0.1448, 0.7538, 0.4768], ["C", "2i", 0.3496, 0.5516, 0.1715], ["H", "2i", 0.084, 0.2674, 0.5471], ["H", "2i", 0.1804, 0.5864, 0.1019], ["H", "2i", 0.2413, 0.836, 0.4046], ["H", "2i", 0.3395, 0.659, 0.4799], ["H", "2i", 0.4065, 0.6429, 0.2018], ["H", "2i", 0.417, 0.514, 0.8697], ["S", "2i", 0.0522, 0.8246, 0.6263], ["S", "2i", 0.1461, 0.4557, 0.3149], ["S", "2i", 0.2104, 0.2803, 0.1077], ["I", "2i", 0.2434, 0.0923, 0.8272]], "relaxed_in": "r²SCAN+rVV10", "starting_structure": "a measured one from the Crystallography Open Database"}, "values": {"mean_charges_e": {"Cu": 0.42, "C": -0.34, "H": 0.08, "S": 0.19, "I": -0.44}, "charges_of_unlike_sites_e": {"C1": -0.7, "C2": -0.18, "C3": -0.16, "S1": 0.26, "S2": 0.19, "S3": 0.12}, "mean_basin_volumes_Å3": {"Cu": 14.6, "C": 10.6, "H": 6.3, "S": 25.6, "I": 41.6}}, "ground_state": {"method": "r²SCAN+rVV10", "program": "our DFT code", "energy_above_hull_meV_per_atom": 90, "magnetic_order": "none"}, "notes_on_the_results": {"notes": ["The remaining notes are on the crystal's structure and ground state.", "Its volume ends 6% smaller than in the measured structure from which it began. The calculation leaves out thermal and zero-point expansion."]}, "run_times": {"this_property": ["Our DFT code, r²SCAN+rVV10 single point with Bader charges (28 atoms, 108 k-points): 27 s on 16 vCPUs (AMD EPYC)."]}}